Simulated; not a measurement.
{"formula": "Sr7H12Cl2", "space_group": "P-6", "property": "spin–orbit splittings at the band edges", "method": {"name": "r²SCAN with spin–orbit coupling", "program": "dft", "known_error": "In our tests on 11 semiconductors with no atom heavier than tellurium, r²SCAN's split-off energies were typically 5% under the measured ones (in Carrier and Wei, arXiv:cond-mat/0403409), while its gaps are usually too narrow, and its spin splittings have had only one test against measurement (Sakano et al., arXiv:1205.3005)."}, "notes": ["The bands, and so the gap, were made self-consistent with spin–orbit coupling, with no atom moved.", "The remaining notes are on the crystal's structure and ground state.", "The gap in r²SCAN is typically 20 to 30% too narrow, by our tests."], "structure": {"cell": {"a": 9.962, "c": 3.933}, "sites": [["Sr", "1a", 0, 0, 0], ["Sr", "3j", 0.4123, 0.1077, 0], ["Sr", "3k", 0.1172, 0.7174, 0.5], ["H", "3j", 0.1188, 0.2766, 0], ["H", "3j", 0.4248, 0.3652, 0], ["H", "3k", 0.0489, 0.4396, 0.5], ["H", "3k", 0.2161, 0.113, 0.5], ["Cl", "1c", "1/3", "2/3", 0], ["Cl", "1f", "2/3", "1/3", 0.5]], "relaxed_in": "r²SCAN", "starting_structure": "a calculated one from the Materials Project"}, "values": {"r²SCAN_gap_without_the_coupling_eV": 4.42, "r²SCAN_gap_with_the_coupling_eV": 4.4, "valence_top_at": "Γ", "conduction_bottom_at": "H", "valence_spin_splitting_meV": 0, "valence_spin_splitting_coefficient_α_eV_Å": "under 0.05", "conduction_spin_splitting_meV": 18}, "ground_state": {"method": "r²SCAN", "program": "dft", "energy_above_hull_meV_per_atom": 0, "magnetic_order": "none"}, "notes_on_the_results": {"notes": ["Without the coupling, neither edge is a threefold level that lies clear of the other bands, so no split-off energy is given.", "Spins at the valence edge: the band's two branches lie within 1 meV of each other. Near Γ they have no splitting that is linear in k, or one with a coefficient under 0.05 eV Å. The fit gives about 0.012, which is too small to be resolved here.", "Spins at the conduction edge: the band's two branches lie 18 meV apart, with their spins along [0 0 1]. The edge is a valley away from the k-points at which time reversal makes them meet, so it has no linear coefficient. Of such points the band comes nearest to the edge at L, 22 meV higher, near which its branches part by 2αk, with α of 0.07 eV Å roughly along [1 3 0] and next to nothing across it."]}, "run_times": {"this_property": ["r²SCAN+SOC single point with band energies (21 atoms, 54 k-points, with a search for the band edges over many further k-points): 36 s on 16 vCPUs (AMD EPYC)."]}}